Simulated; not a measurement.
{"formula": "Ag2GaBS4", "space_group": "I-4", "property": "point defect", "of": {"defect": "B vacancy"}, "method": {"name": "r²SCAN supercell at one k-point, searched from several starting structures in PBEsol, corrected for its size, and set against HSE06's band edges", "program": "VASP 6.6.1, with our DFT code for the band edges and the permittivity, and pydefect 0.10.1 for the correction", "known_error": "This sort of defect wasn't checked systematically, but donors' levels deeper than 0.1 eV were 0.4 eV from measured ones on average, and anion vacancies' 0.6 eV; formation energies were 0.5 eV off for Schottky and Frenkel pairs, nearly all in halides, and a like calculation of neutral oxygen vacancies was 0.8 eV off."}, "notes": ["Charges from +3 to −3 were calculated, in a supercell of 48 atoms whose images lie 10.1 Å apart. There, at one mean-value k-point, away from Γ, VASP relaxed 39 defect structures with PBEsol, and then, with r²SCAN, the best at each charge that the defect held. A relaxation stops, often at its first step in the second functional, once it is predicted to gain under 4 meV more in the first or 8 meV in the second, and that gain is counted. One that runs out of steps may have up to 50 meV left. The size correction (after Kumagai and Oba) uses a static permittivity of 9.0 to 9.5 by axis.", "The remaining notes are on the crystal's structure and ground state.", "r²SCAN puts Cu's and Ag's filled d levels too high, so such a compound's gap is typically 0.6 to 1.1 eV too narrow, and can close."], "caution": "Some of these results are doubtful; see the notes after them.", "structure": {"cell": {"a": 5.611, "c": 9.543}, "sites": [["Ag", "2a", 0, 0, 0], ["Ag", "2c", 0, 0.5, 0.25], ["Ga", "2b", 0, 0, 0.5], ["B", "2d", 0, 0.5, 0.75], ["S", "8g", 0.1853, 0.2802, 0.637]], "relaxed_in": "r²SCAN", "starting_structure": "a calculated one from the Alexandria database"}, "values": {"host_band_gap_eV": 2.82, "stable_charges": [2, 1, -1, -3], "transition_levels": [{"charges": "+2/+1", "above_valence_band_eV": 0.16, "below_conduction_band_eV": 2.66}, {"charges": "+1/-1", "above_valence_band_eV": 0.7, "below_conduction_band_eV": 2.12}, {"charges": "-1/-3", "above_valence_band_eV": 1.38, "below_conduction_band_eV": 1.44}], "formation_energy_with_fermi_level_at_valence_band_top_eV": {"+3": 2.3, "+2": 1.74, "+1": 1.9, "-1": 3.29, "-3": 6.05}, "formation_energy_with_fermi_level_in_mid_gap_eV": 1.83, "growth_for_these_energies": {"favours_the_defect": "most", "chemical_potentials_from_elements_at_0_K_eV": {"B": -1.01}, "in_equilibrium_with": ["the phases into which the crystal would decompose, in its place", "solid AgBS₂ (structure by analogy)", "solid BS₂", "solid Ag₃BS₃ (structure by analogy)"]}, "opposite_growth": {"chemical_potentials_from_elements_at_0_K_eV": {"B": -0.54}, "in_equilibrium_with": ["the phases into which the crystal would decompose, in its place", "elemental Ag", "solid AgBS₂ (structure by analogy)", "solid B₂S₃ from our own calculations"], "adds_to_formation_energy_eV": 0.47}, "unpaired_electrons": {"+2": 1, "+1": 0, "-1": 0, "-3": 0}}, "ground_state": {"method": "r²SCAN", "program": "our DFT code", "energy_above_hull_meV_per_atom": 20, "magnetic_order": "none"}, "notes_on_the_results": {"notes": ["Aligned by the mean electrostatic potential, HSE06's valence-band top lies 0.51 eV below r²SCAN's, and its conduction-band bottom 0.21 eV above r²SCAN's, whose gap is 2.09 eV with the supercell's settings. Unless it is said below, a deep level stays put while those edges move, so its depth changes by that edge's shift.", "The level (+1/−1) takes more than one electron at once (negative U), and there the charge 0 lies 0.32 eV higher. The level (−1/−3) takes more than one electron at once (negative U), and there the charge −2 lies 0.27 eV higher.", "At a charge of −3, its 4 nearest S (at first 1.94 Å away) move about 0.1 Å outwards. At a charge of −1, its 4 nearest S (at first 1.94 Å away) move by up to 0.2 Å outwards and 0.3 Å inwards, and two S have formed a bond of 2.13 Å. At a charge of +1, one S atom nearby moves 1.5 Å, and then has 2 S at 2.08 Å. At a charge of +2, with one unpaired electron and 47% of the atoms' spin on two S and one Ag, one S atom nearby moves 1.4 Å towards the site, and then has 2 S at 2.08 Å.", "At a charge of +3 it or the atoms near it can rearrange, but the best such structure that was found misses being stable by 0.56 eV where it comes nearest: one S atom nearby moves 1.8 Å, into the empty site, and then has 3 S at 2.10 Å.", "These energies put the crystal 20 meV per atom above its competing phases of other formulas, which is within the functional's error, so it is taken as level with them, which narrows the chemical potentials' range or fixes them.", "At a charge of −2 the defect can capture a hole from the valence-band top, which frees 1.65 eV. Its luminescence isn't settled, since its level (−1/−2) turns on whether one of its orbitals moves with a band edge, which is in doubt, so these numbers are only for information. The atoms then move, by 12.9 amu^½ Å in mass-weighted distance, and give 0.10 eV to phonons, so the emission peaks at 1.55 eV. Of that relaxation, 0.09 eV is the correction for the cell's size, mostly for the ions' polarisation beyond it. The motion and its forces are only those within the cell. They relax too little within the cell for the phonons' energy to be told from noise, but by a classical estimate the band is 0.17 eV wide at half its height at 300 K. The two states' parabolas cross 5.7 eV up, which is the classical barrier to capture without light. Any error in HSE06's gap passes into these energies. This capture is at the level (−1/−2), 1.65 eV above the valence-band top and 1.17 eV below the conduction-band bottom. That isn't among the levels above, since the state at a charge of −2 misses being stable by 0.27 eV where it comes nearest. In that state, with one unpaired electron and 43% of the atoms' spin on two S and two Ag, its 4 nearest S (at first 1.94 Å away) move about 0.1 Å outwards.", "At a charge of −2 at least one starting structure didn't settle, or rearranged the whole cell, and is left out. At a charge of −1 or above, the vacancy's holes can bond the anions around it in many ways. So further starting structures brought those anions together, or moved one towards the empty site. The most promising new structures, if any, were also relaxed in r²SCAN, and count where it finds them clearly lower. A still lower one isn't ruled out. That near the valence-band top, and at so high a charge, (+2/+1) may not lie in the gap at all, given the error of the correction for the cell's size.", "These further numbers aren't settled. At a charge of −2 the search for a trapped hole found one that is bound by 1.38 eV, but only 21% of it lies on its leading atom. The distortion that traps the hole costs 0.22 eV, so that its light would peak at 1.23 eV.", "These numbers aren't settled, and are only for information. With the Fermi level at the valence-band top, the formation energy came out at 2.91 eV at a charge of 0 and 4.94 eV at −2.", "With the Fermi level less than 0.80 eV below the conduction-band bottom its energy is below zero, so it would form until it had pushed the Fermi level back.", "The size correction reaches 2.2 eV, so the energy at a charge of −3 is less sure. The level (+2/+1) lies inside r²SCAN's own valence band, and would leave the gap if it moved with that edge to HSE06's. Only the nearest neighbours are listed, so longer bonds may be left out. HSE06 often makes so wide a gap too narrow, by a few tenths of an eV or, in the widest, by over 2 eV, so levels may lie further from one edge or both than is given, and one just inside the true gap may be missed. The edges' error also passes into the formation energies of charged states, and of those with a shallow or localised carrier."]}, "run_times": {"this_property": ["Our DFT code, r²SCAN single point (8 atoms, 4×4×4 k-mesh): 8 s on 4 vCPUs (AMD EPYC).", "Our DFT code, HSE06 single point with band energies (8 atoms, 4×4×4 k-mesh, bands at 1 k-point): 25 s on 16 vCPUs (AMD EPYC).", "Our DFT code, r²SCAN single point with band energies (8 atoms, 5×5×5 k-mesh, bands at 4 k-points): 7 s on 4 vCPUs (AMD EPYC).", "Our DFT code, r²SCAN DFPT Γ-point phonons, permittivity and Born charges with their ground state (8 atoms, 5×5×5 k-mesh, further k-points of its own for the field's response): 21 s on 16 vCPUs (AMD EPYC).", "pydefect, finite-size charge corrections, 53 runs: 2 to 3 s each on 4 vCPUs, summing to 2.1 min.", "Its runs, timed or not, include those on the perfect crystal, and any on an element, but not those behind its hull of competing phases."]}}